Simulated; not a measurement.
{"formula": "CaAl2", "space_group": "Fd-3m", "property": "the elastic constants, and the bulk, shear and Young's moduli", "method": {"name": "small strains, starting from the crystal as relaxed in PBEsol", "program": "our DFT code", "run_in": "PBEsol", "as_run": ["Our DFT code strained the relaxed crystal, in PBEsol."], "in_general": "The cell is strained slightly along each independent direction, its atoms are relaxed, and the elastic constants are read from the stresses, in the ground state's own method and magnetic order. The moduli are Hill's means for a dense polycrystal at 0 K. They say how a perfect crystal gives at first, and nothing of when it yields or breaks. Our DFT code, VASP or ABINIT gives the forces and stresses, and our own scripts fit the constants to them. Outside our DFT code they also relax the atoms, and they correct VASP's stress for its cutoff."}, "notes": ["Our DFT code strained the relaxed crystal, in PBEsol."], "structure": {"origin_choice": 2, "cell": {"a": 7.942}, "sites": [["Ca", "8a", 0.125, 0.125, 0.125], ["Al", "16d", 0.5, 0.5, 0.5]], "relaxed_in": "PBEsol", "starting_structure": "a measured one from the Crystallography Open Database"}, "values": {"bulk_modulus_in_GPa": 60, "shear_modulus_in_GPa": 44, "Young's_modulus_in_GPa": 105}, "notes_on_the_results": {"notes": ["Elastic constants in GPa (atoms relaxed under strains of about 2%): C₁₁ = 118, C₁₂ = 30.3, C₄₄ = 43.2.", "A polycrystal, by Hill's mean: bulk modulus 59.6 GPa, shear modulus 43.5 GPa, Young's modulus 105 GPa, Poisson's ratio 0.21."]}, "run_times": {"this_calculation": ["Our DFT code, PBEsol relaxation in a fixed cell for the elastic constants, 2 runs (6 atoms, 12×12×12 k-mesh): 8 s (3 steps) and 18 s (2 steps) on 16 vCPUs."]}}